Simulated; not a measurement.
{"formula": "Ga2SnGeS6", "space_group": "Fdd2", "property": "the band gap in LAK, TASK, mTASK or HLE17, semilocal stand-ins for a hybrid", "method": {"name": "a meta-GGA made for gaps, starting from the crystal as relaxed in r²SCAN+rVV10", "program": "VASP 6.6.1", "settings": {"functional": "TASK"}, "run_in": "TASK", "in_general": "Each meta-GGA is self-consistent on the ground state's structure and magnetic order, without spin–orbit coupling. Against measured gaps, our mean signed errors for s–p semiconductors and for insulators over 4.5 eV were: TASK +0.1 and −0.5 eV, mTASK +0.4 and +0.5, LAK −0.2 and −2.4, HLE17 −0.3 and −1.7, and r²SCAN −0.6 and −2.5. All were low for oxides with empty d shells, and TASK averaged −0.7 in oxides and fluorides. VASP gives the levels, and our own scripts find the band edges. Any check in GPAW calls Libxc through a wrapper of our own for LAK and HLE17, and makes some of its PAW files afresh."}, "structure": {"cell": {"a": 7.167, "b": 45.27, "c": 11.646}, "sites": [["Ga", "16b", 0.0075, 0.1844, 0], ["Ga", "16b", 0.0268, 0.1336, 0.2306], ["Sn", "16b", 0.04, 0.3256, 0.0976], ["Ge", "8a", 0, 0, 0.3129], ["Ge", "8a", 0, 0, 0.8022], ["S", "16b", -0.0021, 0.0397, 0.2031], ["S", "16b", 0.0135, 0.3695, 0.924], ["S", "16b", -0.0049, 0.1441, 0.8933], ["S", "16b", 0.0074, 0.2544, 0.1773], ["S", "16b", 0.0172, 0.0392, 0.6861], ["S", "16b", 0.0923, 0.1809, 0.1857]], "relaxed_in": "r²SCAN+rVV10", "starting_structure": "a calculated one from the Materials Project"}, "values": {"band_gap_in_TASK_in_eV": 1.99, "excess_of_the_least_direct_gap_over_the_band_gap_in_TASK_in_eV": 0}, "notes_on_the_results": {"notes": ["Band gap in TASK, by VASP, on the structure that r²SCAN+rVV10 gave: 1.99 eV, direct, at Γ.", "Band gap in r²SCAN+rVV10 itself, by our DFT code in the ground state: 1.51 eV, direct, at Γ."]}, "run_times": {"this_calculation": ["VASP, TASK ground state and band-edge search (40 atoms, 15 k-points): 42 min on 16 vCPUs (AMD EPYC)."]}}